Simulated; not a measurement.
{"material": "amorphous Al₀.₇Sc₀.₃O₁.₅ on monolayer MoTe₂", "family": "amorphous insulators on monolayer channels", "design": {"channel": "MoTe2", "host": "Al", "guest": "Sc", "share": 0.3, "nitrogen": 0}, "what": "one periodic stack of amorphous Al₀.₇Sc₀.₃O₁.₅ and monolayer MoTe₂, with two interfaces", "formula": "Al45Mo12Sc19H8O100Te24", "method": "A stack is periodic, with one perfect trigonal prismatic sheet of 12 formula units between the two faces of a film of the insulator. The film was melted and quenched alone by the learned potential PET-MAD, with every mass set to 25 u, and four hydrogens on each face, which extra anions balance (two H₂O in an oxide). Restraints kept it within 21 Å, the anions apart, and each hydrogen on an anion near its face. That potential, with D3's dispersion, laid the sheet on the film and set the stack's height. Then r²SCAN+rVV10 relaxed its atoms for up to about eight steps at Γ, and r²SCAN at one other k-point lined up the sheet and the film's middle by the potentials at their atoms. The insulator's edges are medians over 6 cells of the glass alone, which PET-MAD quenched and r²SCAN relaxed. They are from PBE0 with 1/ε∞ of exact exchange, in one snapshot of PET-MAD's zero-point and 300 K vibrations. The sheet is cut from the 2H crystal, as r²SCAN+rVV10 relaxes that. Its edges are the free sheet's in HSE06, each moved as spin–orbit coupling moves r²SCAN's. The code is our DFT code, but for the crystal, the spin–orbit shifts and the glass's ε∞, which are VASP's.", "check_against_measurements": {"summary": "This method failed its check, against 20 barriers for holes by photoemission on MoS₂ and WS₂ of one or more layers. A change of insulator was 1.31 eV off (root mean square), where 0.5 was allowed and predicting no change gives 1.28. The values were 1.0 eV off, and the worst, one each of TiO₂ and ZnO, 2.5 eV. Three changes of channel on silica were 0.95 eV off, against 0.57. Six conduction edges by internal photoemission were from 0.4 eV too low to 1.4 eV too high. These figures are from before hydrogen was tethered to the anions in the melt. The channel's gap, which the barrier for electrons subtracts, is unchecked, as are the density, the permittivity and the bonds.", "properties": {}}, "caveats": ["The barriers rest on the dipoles of the film's faces, which the potential and the assumed amount of hydrogen set, and the standard errors leave that out. The potential feels no long-range field, and nothing keeps a film unpolarised. So a stack's barriers are for the film's middle, between faces whose own can differ by 2 eV. An insulator that is grown on a sheet may meet it quite differently, and its screening of the sheet's gap isn't included.", "A stack has a gap if r²SCAN gives it over 0.3 eV at its one k-point. The others are averaged in, and the mean is unsound if they are the majority.", "By our own rule, a cell is partly crystallised if its cations' strongest Bragg peak is over half a perfect crystal's. Glassy ones have 0.15 to 0.4 of it, and some lie between.", "The hybrid's gaps of these glasses can miss those of real films by about 2 eV either way. Silica's is 9.9 eV against a measured 8.9 (Afanas'ev and Stesmans, 2000).", "The quick quench leaves defects in some films, such as molecules of water, or silicon with under four anions."], "this_stack": {"electron_barrier_ev": 1.862, "hole_barrier_ev": 3.542, "r2scan_gap_at_one_k_point_ev": 1.478}, "mean_of_all_stacks": {"electron_barrier_ev": 1.855, "hole_barrier_ev": 3.55, "percent_with_a_gap": 100.0}, "partly_crystallised": false, "strongest_bragg_peak_of_the_cations": 0.221, "closest_pair_across_without_hydrogen": {"atoms": "Te–O", "angstrom": 3.13}, "hydrogens_on_no_anion": 0, "quench_ps": 15.0, "structure_from_learned_potential": {"lattice_angstrom": [[12.271, 0.0, 0.0], [-6.135, 10.627, 0.0], [0.0, 0.0, 23.81]], "sites_fractional": [["Mo", 0.1697, 0.674, 0.0748], ["Te", 0.8391, 0.3401, 0.0003], ["Te", 0.8342, 0.3391, 0.1518], ["Mo", 0.3377, 0.0059, 0.0732], ["Te", 0.0021, 0.6711, 0.9992], ["Te", 0.003, 0.6734, 0.1512], ["Mo", 0.1698, 0.1733, 0.0751], ["Te", 0.8345, 0.838, 0.9997], ["Te", 0.8359, 0.8377, 0.1514], ["Mo", 0.3364, 0.5077, 0.0755], ["Te", 0.0029, 0.1745, 0.0014], ["Te", 0.0014, 0.1724, 0.15], ["Mo", 0.5017, 0.8375, 0.0761], ["Te", 0.1682, 0.5052, 0.0001], ["Te", 0.1718, 0.5105, 0.1506], ["Mo", 0.5037, 0.3389, 0.0742], ["Te", 0.1685, 0.0057, 0.9993], ["Te", 0.1701, 0.0045, 0.1483], ["Mo", 0.6683, 0.6725, 0.0758], ["Te", 0.3349, 0.3399, 0.9999], ["Te", 0.3382, 0.3408, 0.1496], ["Mo", 0.8361, 0.0043, 0.0761], ["Te", 0.5017, 0.6718, 0.9996], ["Te", 0.5027, 0.6729, 0.1521], ["Mo", 0.6706, 0.1735, 0.0751], ["Te", 0.337, 0.8371, 0.9987], ["Te", 0.3366, 0.8418, 0.1503], ["Mo", 0.8362, 0.5057, 0.0758], ["Te", 0.5052, 0.1726, 0.998], ["Te", 0.5022, 0.1715, 0.1496], ["Mo", 0.0012, 0.8378, 0.0745], ["Te", 0.6709, 0.5074, 0.0], ["Te", 0.6679, 0.5048, 0.1509], ["Mo", 0.0031, 0.3415, 0.0768], ["Te", 0.6694, 0.0031, 0.002], ["Te", 0.6694, 0.0066, 0.1506], ["Al", 0.7978, 0.5983, 0.7414], ["O", 0.5108, 0.4684, 0.3291], ["Al", 0.6141, 0.3775, 0.6531], ["O", 0.4408, 0.3614, 0.6468], ["Sc", 0.1037, 0.6627, 0.4114], ["O", 0.5923, 0.0736, 0.7872], ["O", 0.1952, 0.5318, 0.3836], ["O", 0.9306, 0.1234, 0.8718], ["Al", 0.8953, 0.5981, 0.329], ["Sc", 0.3191, 0.3531, 0.2951], ["O", 0.3112, 0.1511, 0.3831], ["O", 0.9713, 0.5254, 0.5976], ["Al", 0.0842, 0.9695, 0.7414], ["O", 0.7127, 0.1791, 0.5558], ["Al", 0.116, 0.8388, 0.5041], ["O", 0.1053, 0.8811, 0.6872], ["O", 0.0112, 0.8759, 0.4735], ["O", 0.8009, 0.8873, 0.4622], ["Sc", 0.4593, 0.2858, 0.4292], ["O", 0.2254, 0.0771, 0.5995], ["O", 0.6473, 0.4944, 0.7063], ["O", 0.7658, 0.0905, 0.4749], ["Al", 0.7422, 0.0343, 0.3093], ["O", 0.8307, 0.3195, 0.7837], ["O", 0.0142, 0.4127, 0.2777], ["Al", 0.3491, 0.6482, 0.4089], ["Sc", 0.5582, 0.4453, 0.5217], ["O", 0.1889, 0.3656, 0.4713], ["O", 0.3887, 0.3574, 0.7502], ["O", 0.421, 0.7453, 0.7047], ["Sc", 0.8317, 0.8303, 0.361], ["O", 0.4018, 0.9945, 0.3401], ["O", 0.2794, 0.7188, 0.5587], ["Al", 0.8313, 0.1217, 0.5485], ["O", 0.5732, 0.2928, 0.7971], ["O", 0.2115, 0.4558, 0.7775], ["Al", 0.4295, 0.7732, 0.5152], ["O", 0.3192, 0.7715, 0.4118], ["Al", 0.0434, 0.1449, 0.3227], ["O", 0.3319, 0.8981, 0.7488], ["O", 0.304, 0.7578, 0.2876], ["O", 0.4779, 0.825, 0.8235], ["Al", 0.5857, 0.3795, 0.308], ["O", 0.7172, 0.8758, 0.8053], ["O", 0.3831, 0.0877, 0.8444], ["O", 0.7653, 0.3695, 0.6652], ["O", 0.6109, 0.9135, 0.2757], ["O", 0.1983, 0.2245, 0.8183], ["O", 0.7249, 0.359, 0.8802], ["Al", 0.9324, 0.4923, 0.6702], ["O", 0.7955, 0.7407, 0.7546], ["Al", 0.5702, 0.6276, 0.3483], ["Al", 0.1165, 0.6644, 0.5733], ["O", 0.4982, 0.764, 0.5813], ["Sc", 0.3719, 0.8018, 0.6304], ["Sc", 0.6676, 0.2251, 0.7379], ["O", 0.5707, 0.8094, 0.4679], ["O", 0.2045, 0.2375, 0.6833], ["Sc", 0.2032, 0.8399, 0.3128], ["Sc", 0.8723, 0.2972, 0.3324], ["O", 0.3983, 0.261, 0.5104], ["Sc", 0.1412, 0.0167, 0.4119], ["Sc", 0.7973, 0.372, 0.5709], ["O", 0.7603, 0.2807, 0.4064], ["O", 0.657, 0.4126, 0.5814], ["O", 0.5627, 0.6312, 0.652], ["O", 0.2876, 0.4826, 0.2709], ["Sc", 0.1256, 0.7536, 0.7321], ["Al", 0.385, 0.1302, 0.3206], ["O", 0.2603, 0.9872, 0.4917], ["O", 0.5246, 0.1417, 0.4511], ["O", 0.7577, 0.9549, 0.3673], ["O", 0.7856, 0.1565, 0.7147], ["O", 0.4922, 0.3643, 0.8802], ["O", 0.9523, 0.0545, 0.5494], ["O", 0.0127, 0.0049, 0.3561], ["Sc", 0.2131, 0.5485, 0.7051], ["Al", 0.3509, 0.2291, 0.696], ["O", 0.7525, 0.4632, 0.3055], ["O", 0.1031, 0.8071, 0.5771], ["Al", 0.2964, 0.3676, 0.6219], ["Al", 0.3326, 0.1149, 0.5422], ["O", 0.7037, 0.8916, 0.6978], ["O", 0.2844, 0.6018, 0.882], ["O", 0.8448, 0.0972, 0.6206], ["O", 0.333, 0.9421, 0.6351], ["Sc", 0.1961, 0.5682, 0.2929], ["O", 0.0663, 0.6458, 0.3199], ["Al", 0.6849, 0.9526, 0.4325], ["O", 0.5393, 0.6338, 0.7552], ["Al", 0.6647, 0.7366, 0.4698], ["Al", 0.4949, 0.5002, 0.7058], ["Al", 0.5654, 0.0968, 0.5174], ["Sc", 0.4717, 0.8607, 0.3272], ["Al", 0.3434, 0.4677, 0.4919], ["O", 0.5469, 0.2485, 0.3553], ["O", 0.3168, 0.4821, 0.6727], ["O", 0.7014, 0.1538, 0.3184], ["O", 0.2721, 0.0985, 0.7446], ["O", 0.6452, 0.417, 0.4572], ["O", 0.1681, 0.2862, 0.3539], ["Al", 0.564, 0.742, 0.7003], ["Al", 0.653, 0.4446, 0.8441], ["O", 0.9068, 0.5495, 0.3994], ["Sc", 0.0287, 0.1105, 0.6303], ["Al", 0.7851, 0.4273, 0.4368], ["O", 0.1622, 0.2704, 0.5803], ["Al", 0.1733, 0.5414, 0.8289], ["O", 0.4608, 0.6817, 0.3573], ["O", 0.6477, 0.5882, 0.8494], ["Sc", 0.377, 0.2456, 0.8198], ["O", 0.6805, 0.0647, 0.8785], ["Al", 0.5235, 0.6372, 0.583], ["O", 0.9791, 0.9859, 0.7911], ["O", 0.9377, 0.6154, 0.7103], ["O", 0.3971, 0.4797, 0.5632], ["O", 0.6281, 0.6416, 0.5301], ["O", 0.3599, 0.6163, 0.4794], ["Al", 0.1854, 0.9275, 0.6253], ["O", 0.8586, 0.3973, 0.493], ["O", 0.6777, 0.6782, 0.4048], ["Al", 0.6263, 0.9561, 0.8202], ["Al", 0.8646, 0.4336, 0.8354], ["O", 0.4766, 0.1284, 0.5678], ["O", 0.0207, 0.4912, 0.8495], ["O", 0.2406, 0.0125, 0.2827], ["Al", 0.7193, 0.0328, 0.6674], ["Al", 0.61, 0.1504, 0.3817], ["Sc", 0.3758, 0.9514, 0.4318], ["Al", 0.6651, 0.7037, 0.8045], ["O", 0.448, 0.4485, 0.4502], ["Al", 0.4796, 0.0779, 0.6366], ["Sc", 0.5817, 0.171, 0.8554], ["O", 0.1822, 0.6799, 0.6592], ["O", 0.4343, 0.2664, 0.2743], ["Al", 0.8377, 0.9051, 0.7447], ["O", 0.0159, 0.4214, 0.6988], ["Al", 0.2912, 0.9877, 0.7896], ["O", 0.1523, 0.1731, 0.2655], ["O", 0.0818, 0.116, 0.4625], ["Al", 0.3755, 0.7909, 0.7693], ["O", 0.9089, 0.7438, 0.3265], ["Al", 0.867, 0.2652, 0.461], ["Al", 0.9261, 0.2833, 0.741], ["Al", 0.0307, 0.1368, 0.8172], ["O", 0.9723, 0.3026, 0.4031], ["O", 0.092, 0.6845, 0.4931], ["Al", 0.1348, 0.3695, 0.4033], ["O", 0.8019, 0.5245, 0.8042], ["Al", 0.0876, 0.2284, 0.5137], ["O", 0.1274, 0.8807, 0.7913], ["O", 0.1692, 0.8565, 0.3955], ["O", 0.681, 0.7376, 0.2991], ["O", 0.9604, 0.2601, 0.5192], ["O", 0.9665, 0.9829, 0.6912], ["Al", 0.9511, 0.9736, 0.4893], ["O", 0.5082, 0.2099, 0.6802], ["O", 0.5694, 0.0072, 0.6498], ["O", 0.4646, 0.9331, 0.5066], ["O", 0.2154, 0.6627, 0.7749], ["O", 0.0276, 0.2288, 0.76], ["Al", 0.2101, 0.3171, 0.7546], ["O", 0.5701, 0.9861, 0.3973], ["O", 0.9083, 0.1513, 0.3003], ["H", 0.6518, 0.7927, 0.2832], ["H", 0.1902, 0.0485, 0.2696], ["H", 0.0219, 0.3526, 0.2542], ["H", 0.1206, 0.1621, 0.2276], ["H", 0.772, 0.1072, 0.883], ["H", 0.3649, 0.6719, 0.8709], ["H", 0.4837, 0.4348, 0.8926], ["H", 0.8965, 0.0417, 0.889]]}, "structure_after_r2scan": {"lattice_angstrom": [[12.271, 0.0, 0.0], [-6.135, 10.627, 0.0], [0.0, 0.0, 23.81]], "sites_fractional": [["Mo", 0.1986, 0.7537, 0.0789], ["Te", 0.8668, 0.4076, 0.0007], ["Te", 0.8625, 0.4062, 0.157], ["Mo", 0.3785, 0.0718, 0.0769], ["Te", 0.0309, 0.7387, 0.0004], ["Te", 0.0309, 0.7421, 0.1565], ["Mo", 0.1972, 0.2504, 0.0769], ["Te", 0.8616, 0.9051, 0.0006], ["Te", 0.8637, 0.9057, 0.156], ["Mo", 0.372, 0.5732, 0.079], ["Te", 0.0307, 0.2434, 0.0003], ["Te", 0.0308, 0.2409, 0.155], ["Mo", 0.5179, 0.8926, 0.0792], ["Te", 0.1948, 0.574, 0.0077], ["Te", 0.1961, 0.5762, 0.1502], ["Mo", 0.5211, 0.3944, 0.077], ["Te", 0.1983, 0.0725, 0.0057], ["Te", 0.1995, 0.0717, 0.1445], ["Mo", 0.6951, 0.7492, 0.0787], ["Te", 0.3635, 0.4087, 0.0005], ["Te", 0.3648, 0.4044, 0.1544], ["Mo", 0.8761, 0.0734, 0.0785], ["Te", 0.528, 0.7375, 0.0007], ["Te", 0.5286, 0.7372, 0.157], ["Mo", 0.7, 0.2513, 0.0783], ["Te", 0.3654, 0.9045, 0.9993], ["Te", 0.3668, 0.9094, 0.1571], ["Mo", 0.8757, 0.5731, 0.079], ["Te", 0.5342, 0.2378, 0.9998], ["Te", 0.5334, 0.2391, 0.1549], ["Mo", 0.0188, 0.8946, 0.0771], ["Te", 0.6991, 0.5739, 0.0069], ["Te", 0.6962, 0.572, 0.1497], ["Mo", 0.0198, 0.3977, 0.0797], ["Te", 0.6976, 0.0724, 0.0096], ["Te", 0.698, 0.0731, 0.1498], ["Al", 0.7918, 0.5804, 0.7403], ["O", 0.5019, 0.4613, 0.3261], ["Al", 0.6078, 0.3615, 0.6531], ["O", 0.4338, 0.3454, 0.6452], ["Sc", 0.0984, 0.6502, 0.4065], ["O", 0.5895, 0.0545, 0.7869], ["O", 0.1876, 0.5228, 0.3819], ["O", 0.9321, 0.1022, 0.8768], ["Al", 0.8843, 0.5848, 0.3284], ["Sc", 0.3114, 0.3447, 0.2931], ["O", 0.3033, 0.1395, 0.3838], ["O", 0.9658, 0.5084, 0.5963], ["Al", 0.0816, 0.9523, 0.7406], ["O", 0.7044, 0.1626, 0.5516], ["Al", 0.1071, 0.8275, 0.502], ["O", 0.099, 0.8588, 0.6875], ["O", 0.005, 0.8661, 0.4706], ["O", 0.7957, 0.8716, 0.4575], ["Sc", 0.4511, 0.2722, 0.4303], ["O", 0.209, 0.0535, 0.5987], ["O", 0.6412, 0.4792, 0.7049], ["O", 0.7698, 0.0765, 0.473], ["Al", 0.7363, 0.0282, 0.3071], ["O", 0.8227, 0.3023, 0.7828], ["O", 0.008, 0.4034, 0.28], ["Al", 0.3415, 0.6374, 0.4069], ["Sc", 0.5514, 0.4318, 0.5224], ["O", 0.1821, 0.3554, 0.4703], ["O", 0.3847, 0.3411, 0.7499], ["O", 0.42, 0.7346, 0.7027], ["Sc", 0.8223, 0.8211, 0.3608], ["O", 0.4013, 0.9914, 0.3407], ["O", 0.2595, 0.6916, 0.556], ["Al", 0.8271, 0.107, 0.5472], ["O", 0.571, 0.2764, 0.7956], ["O", 0.2101, 0.4369, 0.7774], ["Al", 0.4209, 0.7597, 0.513], ["O", 0.3102, 0.759, 0.4141], ["Al", 0.0358, 0.1378, 0.3214], ["O", 0.3264, 0.8797, 0.7491], ["O", 0.2956, 0.7525, 0.2888], ["O", 0.4754, 0.8056, 0.8226], ["Al", 0.5756, 0.3698, 0.3079], ["O", 0.7148, 0.8597, 0.8031], ["O", 0.3828, 0.0732, 0.8432], ["O", 0.7605, 0.3515, 0.6636], ["O", 0.605, 0.9082, 0.2733], ["O", 0.1964, 0.2035, 0.8195], ["O", 0.7223, 0.343, 0.8791], ["Al", 0.9293, 0.4751, 0.6695], ["O", 0.7916, 0.7242, 0.7522], ["Al", 0.5619, 0.6203, 0.3447], ["Al", 0.0964, 0.6412, 0.5618], ["O", 0.4828, 0.7467, 0.5802], ["Sc", 0.3471, 0.7708, 0.6292], ["Sc", 0.6633, 0.1997, 0.7344], ["O", 0.5669, 0.8014, 0.4682], ["O", 0.1992, 0.2239, 0.6835], ["Sc", 0.1891, 0.8284, 0.3092], ["Sc", 0.8633, 0.2895, 0.3338], ["O", 0.3903, 0.2469, 0.5119], ["Sc", 0.132, 0.0047, 0.4084], ["Sc", 0.7884, 0.3537, 0.5705], ["O", 0.7488, 0.2625, 0.4087], ["O", 0.6499, 0.3961, 0.5811], ["O", 0.561, 0.6202, 0.6495], ["O", 0.2815, 0.4768, 0.2712], ["Sc", 0.1198, 0.7332, 0.7352], ["Al", 0.3774, 0.1212, 0.3209], ["O", 0.252, 0.9739, 0.4912], ["O", 0.5128, 0.1277, 0.4515], ["O", 0.7485, 0.9454, 0.3648], ["O", 0.7926, 0.1399, 0.7178], ["O", 0.4917, 0.3486, 0.88], ["O", 0.9476, 0.0403, 0.5476], ["O", 0.0034, 0.9962, 0.3539], ["Sc", 0.2094, 0.5296, 0.7068], ["Al", 0.3471, 0.2155, 0.6964], ["O", 0.7419, 0.453, 0.3036], ["O", 0.0945, 0.7881, 0.5746], ["Al", 0.2926, 0.3542, 0.6211], ["Al", 0.3219, 0.0995, 0.5427], ["O", 0.7029, 0.8779, 0.6952], ["O", 0.2825, 0.5737, 0.8827], ["O", 0.843, 0.086, 0.6191], ["O", 0.3263, 0.923, 0.6341], ["Sc", 0.1891, 0.5607, 0.2886], ["O", 0.0567, 0.6375, 0.318], ["Al", 0.6786, 0.9419, 0.4306], ["O", 0.5347, 0.6202, 0.7527], ["Al", 0.6563, 0.7237, 0.4679], ["Al", 0.4858, 0.4867, 0.7034], ["Al", 0.5522, 0.0815, 0.5176], ["Sc", 0.467, 0.855, 0.3253], ["Al", 0.3372, 0.4551, 0.4908], ["O", 0.5402, 0.2414, 0.3563], ["O", 0.3213, 0.4719, 0.6723], ["O", 0.693, 0.1454, 0.3185], ["O", 0.267, 0.0808, 0.7428], ["O", 0.6389, 0.4033, 0.4584], ["O", 0.1612, 0.2778, 0.353], ["Al", 0.5619, 0.7299, 0.6982], ["Al", 0.6502, 0.4281, 0.8425], ["O", 0.8987, 0.5256, 0.3957], ["Sc", 0.0292, 0.0935, 0.6284], ["Al", 0.7773, 0.4118, 0.437], ["O", 0.1595, 0.2558, 0.579], ["Al", 0.1722, 0.5216, 0.8296], ["O", 0.4537, 0.6757, 0.3551], ["O", 0.6429, 0.5703, 0.8456], ["Sc", 0.3774, 0.2304, 0.8201], ["O", 0.6742, 0.0427, 0.8789], ["Al", 0.5163, 0.625, 0.5815], ["O", 0.9759, 0.9685, 0.7895], ["O", 0.9319, 0.5964, 0.7095], ["O", 0.3901, 0.4671, 0.5622], ["O", 0.6204, 0.6292, 0.5284], ["O", 0.3571, 0.6042, 0.4768], ["Al", 0.1758, 0.905, 0.6249], ["O", 0.8544, 0.3866, 0.4931], ["O", 0.665, 0.6655, 0.4024], ["Al", 0.6229, 0.9373, 0.8201], ["Al", 0.861, 0.4172, 0.8344], ["O", 0.4658, 0.1127, 0.5689], ["O", 0.0176, 0.4709, 0.8472], ["O", 0.2317, 0.0043, 0.2839], ["Al", 0.7227, 0.0234, 0.6683], ["Al", 0.5986, 0.1373, 0.381], ["Sc", 0.3661, 0.9396, 0.4307], ["Al", 0.6606, 0.6879, 0.802], ["O", 0.4404, 0.4322, 0.45], ["Al", 0.4708, 0.0629, 0.6379], ["Sc", 0.5833, 0.1566, 0.8538], ["O", 0.1778, 0.6611, 0.666], ["O", 0.4249, 0.2556, 0.2751], ["Al", 0.8354, 0.8893, 0.7431], ["O", 0.0123, 0.4042, 0.6995], ["Al", 0.2885, 0.972, 0.7893], ["O", 0.1449, 0.1659, 0.265], ["O", 0.0748, 0.106, 0.4601], ["Al", 0.3737, 0.7746, 0.7686], ["O", 0.9018, 0.7321, 0.3312], ["Al", 0.8602, 0.2518, 0.4617], ["Al", 0.9268, 0.2698, 0.7445], ["Al", 0.0276, 0.1157, 0.8203], ["O", 0.9657, 0.295, 0.4035], ["O", 0.0747, 0.6706, 0.4879], ["Al", 0.1277, 0.3611, 0.4022], ["O", 0.7999, 0.5094, 0.8034], ["Al", 0.0824, 0.2171, 0.5125], ["O", 0.1246, 0.8657, 0.7916], ["O", 0.1645, 0.8465, 0.3929], ["O", 0.676, 0.7305, 0.2969], ["O", 0.9555, 0.249, 0.52], ["O", 0.9656, 0.9672, 0.6894], ["Al", 0.9442, 0.9632, 0.4861], ["O", 0.499, 0.1962, 0.6805], ["O", 0.5812, 0.0219, 0.6567], ["O", 0.4522, 0.918, 0.507], ["O", 0.2155, 0.6447, 0.7769], ["O", 0.0254, 0.2127, 0.7649], ["Al", 0.2045, 0.2956, 0.757], ["O", 0.5625, 0.975, 0.3976], ["O", 0.9011, 0.1452, 0.3], ["H", 0.6488, 0.7869, 0.2807], ["H", 0.185, 0.0429, 0.269], ["H", 0.0128, 0.3428, 0.2554], ["H", 0.1183, 0.1482, 0.2264], ["H", 0.7627, 0.0815, 0.8892], ["H", 0.3644, 0.6423, 0.8724], ["H", 0.4801, 0.4156, 0.8947], ["H", 0.897, 0.0207, 0.8943]]}, "definitions": "The barrier for holes is the channel's valence edge less the insulator's, and that for electrons is the insulator's conduction edge less the channel's. By our own rule, the glass's valence edge passes over one filled level for every 20 anions, which in oxides usually puts it 0.2 to 0.7 eV under the highest, and with nitrogen can put it further. Its conduction edge passes over up to as many empty levels that are spread over fewer than ten atoms.", "run_times": ["r²SCAN and HSE06 on the channel in our DFT code, 2 runs (3 to 12 atoms): 17 to 235 s each on 16 vCPUs (AMD EPYC, Intel Xeon).", "melt, quench and vibrations of the glass with PET-MAD, 6 runs (115 atoms): 1,125 to 2,298 s each on 4 vCPUs (AMD EPYC, Intel Xeon).", "r²SCAN relaxation of the glass in our DFT code, 6 runs (115 atoms): 76 to 217 s each on 16 vCPUs (AMD EPYC, Intel Xeon).", "levels of the glass in our DFT code, once with HSE06 and twice with dielectric-dependent PBE0, 6 runs (115 atoms): 185 to 466 s each on 16 vCPUs (AMD EPYC, Intel Xeon).", "melt and quench of the film with PET-MAD, 16 runs (172 atoms): 2,615 to 3,579 s each on 4 vCPUs (AMD EPYC).", "relaxation of the sheet on the film with PET-MAD and D3, 16 runs (208 atoms): 387 to 1,013 s each on 4 vCPUs (AMD EPYC, Intel Xeon).", "r²SCAN+rVV10 relaxation of the stack in our DFT code, 16 runs (208 atoms): 104 to 449 s each on 16 vCPUs (AMD EPYC, Intel Xeon)."]}